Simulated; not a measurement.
{"series": "Responses to fields and strains: Wurtzites with 4 Zn on cation sites and 4 Ti on cation sites, in a cell of 48 formula units, stress-free", "what_changes": "the host", "about": "These values are gathered from the members' own records, and the series may have further members that aren't given here. A pair of members is compared in the methods that have both. The methods disagree on it if two put it in opposite orders, each by more than any stated margin, and it's otherwise too close to tell if one is within that margin. Signs are counted likewise. A percentage is null where the mean size is within the margin. Agreement between methods doesn't show that they're right.", "quantities": [{"quantity": "the wurtzite phase's static permittivity along c", "methods_and_checks": [{"for": ["AlN", "Al0.75Sc0.25N", "Al0.67Sc0.33N"], "about": "DFT, for one domain at 0 K, from structures that the learned potential PET-MAD proposed. Each functional has its own relaxations. Against measurements, the static permittivity of stress-free cells in r²SCAN+rVV10 had errors of −35 to +15% (9 values) in AlN and its alloys."}, {"for": ["GaN"], "about": "DFT, for one domain at 0 K, from structures that the learned potential PET-MAD proposed. Each functional has its own relaxations. Against measurements, the static permittivity of stress-free cells in r²SCAN+rVV10 had errors of +0 to +1% (2 values) in GaN."}], "members": [{"member": "AlN", "r²SCAN+rVV10": 11.44, "r²SCAN": 11.48, "PBEsol": 12.3, "LDA": 12.01, "HSE06": 11.36}, {"member": "GaN", "r²SCAN+rVV10": 12.26, "r²SCAN": 12.38, "PBEsol": 13.12, "LDA": 12.62, "HSE06": 11.96}, {"member": "Al0.75Sc0.25N", "r²SCAN+rVV10": 14.07, "r²SCAN": 14.08, "PBEsol": 15.24, "LDA": 15.05, "HSE06": 13.87}, {"member": "Al0.67Sc0.33N", "r²SCAN+rVV10": 15.93, "r²SCAN": 15.71, "PBEsol": 18.16, "LDA": 19.83, "HSE06": 15.53}], "agreement": {"margin": 0.05, "all methods": {"on_each_member's_sign": {"agree": 4, "disagree": 0}, "on_each_pair's_order": {"agree": 6, "disagree": 0}}, "r²SCAN against r²SCAN+rVV10": {"on_each_member's_sign": {"agree": 4, "disagree": 0}, "on_each_pair's_order": {"agree": 6, "disagree": 0}, "mean_difference": -0.0125, "mean_absolute_difference_as_percent_of_the_mean_size": 0.7, "mean_absolute_difference_in_changes_between_members_as_percent_of_their_mean_size": 6.9}, "PBEsol against r²SCAN+rVV10": {"on_each_member's_sign": {"agree": 4, "disagree": 0}, "on_each_pair's_order": {"agree": 6, "disagree": 0}, "mean_difference": 1.28, "mean_absolute_difference_as_percent_of_the_mean_size": 9.5, "mean_absolute_difference_in_changes_between_members_as_percent_of_their_mean_size": 28.9}, "LDA against r²SCAN+rVV10": {"on_each_member's_sign": {"agree": 4, "disagree": 0}, "on_each_pair's_order": {"agree": 6, "disagree": 0}, "mean_difference": 1.45, "mean_absolute_difference_as_percent_of_the_mean_size": 10.8, "mean_absolute_difference_in_changes_between_members_as_percent_of_their_mean_size": 72.2}, "HSE06 against r²SCAN+rVV10": {"on_each_member's_sign": {"agree": 4, "disagree": 0}, "on_each_pair's_order": {"agree": 6, "disagree": 0}, "mean_difference": -0.245, "mean_absolute_difference_as_percent_of_the_mean_size": 1.8, "mean_absolute_difference_in_changes_between_members_as_percent_of_their_mean_size": 6.9}}}, {"quantity": "the wurtzite phase's e33, in C/m²", "methods_and_checks": [{"for": ["AlN", "Al0.75Sc0.25N", "Al0.67Sc0.33N"], "about": "DFT, for one domain at 0 K, from structures that the learned potential PET-MAD proposed. Each functional has its own relaxations. Against measurements, the constants e of stress-free cells in r²SCAN+rVV10 had errors of −13 to +24% (14 values) in AlN and its alloys."}, {"for": ["GaN"], "about": "DFT, for one domain at 0 K, from structures that the learned potential PET-MAD proposed. Each functional has its own relaxations. This quantity wasn't checked against measurements in GaN."}], "members": [{"member": "AlN", "r²SCAN+rVV10": 1.74, "r²SCAN": 1.67, "PBEsol": 1.83, "LDA": 1.92, "HSE06": 1.75}, {"member": "GaN", "r²SCAN+rVV10": 0.9, "r²SCAN": 0.83, "PBEsol": 0.87, "LDA": 0.94, "HSE06": 0.85}, {"member": "Al0.75Sc0.25N", "r²SCAN+rVV10": 2.4, "r²SCAN": 2.3, "PBEsol": 2.59, "LDA": 2.77, "HSE06": 2.39}, {"member": "Al0.67Sc0.33N", "r²SCAN+rVV10": 3.06, "r²SCAN": 2.87, "PBEsol": 3.55, "LDA": 4.17, "HSE06": 2.99}], "agreement": {"margin": 0.015, "all methods": {"on_each_member's_sign": {"agree": 4, "disagree": 0}, "on_each_pair's_order": {"agree": 6, "disagree": 0}}, "r²SCAN against r²SCAN+rVV10": {"on_each_member's_sign": {"agree": 4, "disagree": 0}, "on_each_pair's_order": {"agree": 6, "disagree": 0}, "mean_difference": -0.108, "mean_absolute_difference_as_percent_of_the_mean_size": 5.3, "mean_absolute_difference_in_changes_between_members_as_percent_of_their_mean_size": 5.5}, "PBEsol against r²SCAN+rVV10": {"on_each_member's_sign": {"agree": 4, "disagree": 0}, "on_each_pair's_order": {"agree": 6, "disagree": 0}, "mean_difference": 0.185, "mean_absolute_difference_as_percent_of_the_mean_size": 9.9, "mean_absolute_difference_in_changes_between_members_as_percent_of_their_mean_size": 23.2}, "LDA against r²SCAN+rVV10": {"on_each_member's_sign": {"agree": 4, "disagree": 0}, "on_each_pair's_order": {"agree": 6, "disagree": 0}, "mean_difference": 0.425, "mean_absolute_difference_as_percent_of_the_mean_size": 21.0, "mean_absolute_difference_in_changes_between_members_as_percent_of_their_mean_size": 47.6}, "HSE06 against r²SCAN+rVV10": {"on_each_member's_sign": {"agree": 4, "disagree": 0}, "on_each_pair's_order": {"agree": 6, "disagree": 0}, "mean_difference": -0.03, "mean_absolute_difference_as_percent_of_the_mean_size": 1.7, "mean_absolute_difference_in_changes_between_members_as_percent_of_their_mean_size": 3.9}}}, {"quantity": "the wurtzite phase's d33 with its plane clamped, in pm/V", "methods_and_checks": [{"for": ["AlN", "Al0.75Sc0.25N", "Al0.67Sc0.33N"], "about": "DFT, for one domain at 0 K, from structures that the learned potential PET-MAD proposed. Each functional has its own relaxations. Against measurements, the constants d of stress-free cells in r²SCAN+rVV10 had errors of −22 to +28% (9 values) in AlN and its alloys."}, {"for": ["GaN"], "about": "DFT, for one domain at 0 K, from structures that the learned potential PET-MAD proposed. Each functional has its own relaxations. This quantity wasn't checked against measurements in GaN."}], "members": [{"member": "AlN", "r²SCAN+rVV10": 5.24, "r²SCAN": 5.05, "PBEsol": 6.02, "LDA": 6.03, "HSE06": 5.34}, {"member": "GaN", "r²SCAN+rVV10": 2.54, "r²SCAN": 2.34, "PBEsol": 2.58, "LDA": 2.62, "HSE06": 2.39}, {"member": "Al0.75Sc0.25N", "r²SCAN+rVV10": 11.0, "r²SCAN": 10.39, "PBEsol": 13.41, "LDA": 14.11, "HSE06": 10.96}, {"member": "Al0.67Sc0.33N", "note": "Its own record lists a doubt. The wurtzite phase's softest strain has a modulus of 67 GPa in r²SCAN+rVV10, 69 GPa in r²SCAN, 40 GPa in PBEsol, 23 GPa in LDA and 70 GPa in HSE06, so the constants d that involve it are uncertain.", "r²SCAN+rVV10": 18.28, "r²SCAN": 16.49, "PBEsol": 26.47, "LDA": 34.0, "HSE06": 17.74}], "agreement": {"margin": 0.05, "all methods": {"on_each_member's_sign": {"agree": 4, "disagree": 0}, "on_each_pair's_order": {"agree": 6, "disagree": 0}}, "r²SCAN against r²SCAN+rVV10": {"on_each_member's_sign": {"agree": 4, "disagree": 0}, "on_each_pair's_order": {"agree": 6, "disagree": 0}, "mean_difference": -0.698, "mean_absolute_difference_as_percent_of_the_mean_size": 7.5, "mean_absolute_difference_in_changes_between_members_as_percent_of_their_mean_size": 9.8}, "PBEsol against r²SCAN+rVV10": {"on_each_member's_sign": {"agree": 4, "disagree": 0}, "on_each_pair's_order": {"agree": 6, "disagree": 0}, "mean_difference": 2.85, "mean_absolute_difference_as_percent_of_the_mean_size": 30.8, "mean_absolute_difference_in_changes_between_members_as_percent_of_their_mean_size": 49.2}, "LDA against r²SCAN+rVV10": {"on_each_member's_sign": {"agree": 4, "disagree": 0}, "on_each_pair's_order": {"agree": 6, "disagree": 0}, "mean_difference": 4.92, "mean_absolute_difference_as_percent_of_the_mean_size": 53.2, "mean_absolute_difference_in_changes_between_members_as_percent_of_their_mean_size": 92.9}, "HSE06 against r²SCAN+rVV10": {"on_each_member's_sign": {"agree": 4, "disagree": 0}, "on_each_pair's_order": {"agree": 6, "disagree": 0}, "mean_difference": -0.158, "mean_absolute_difference_as_percent_of_the_mean_size": 2.2, "mean_absolute_difference_in_changes_between_members_as_percent_of_their_mean_size": 3.8}}}, {"quantity": "the wurtzite phase's thickness coupling kt², in %", "methods_and_checks": [{"for": ["AlN", "Al0.75Sc0.25N", "Al0.67Sc0.33N"], "about": "DFT, for one domain at 0 K, from structures that the learned potential PET-MAD proposed. Each functional has its own relaxations. Against measurements, the coupling of stress-free cells in r²SCAN+rVV10 had errors of −4 to +94% (7 values) in AlN and its alloys."}, {"for": ["GaN"], "about": "DFT, for one domain at 0 K, from structures that the learned potential PET-MAD proposed. Each functional has its own relaxations. This quantity wasn't checked against measurements in GaN."}], "members": [{"member": "AlN", "r²SCAN+rVV10": 8.2, "r²SCAN": 7.7, "PBEsol": 9.2, "LDA": 9.8, "HSE06": 8.5}, {"member": "GaN", "r²SCAN+rVV10": 2.1, "r²SCAN": 1.7, "PBEsol": 1.9, "LDA": 2.2, "HSE06": 1.9}, {"member": "Al0.75Sc0.25N", "r²SCAN+rVV10": 17.5, "r²SCAN": 16.1, "PBEsol": 20.5, "LDA": 22.7, "HSE06": 17.6}, {"member": "Al0.67Sc0.33N", "r²SCAN+rVV10": 28.4, "r²SCAN": 25.4, "PBEsol": 36.9, "LDA": 44.6, "HSE06": 27.8}], "agreement": {"margin": 0.15, "all methods": {"on_each_member's_sign": {"agree": 4, "disagree": 0}, "on_each_pair's_order": {"agree": 6, "disagree": 0}}, "r²SCAN against r²SCAN+rVV10": {"on_each_member's_sign": {"agree": 4, "disagree": 0}, "on_each_pair's_order": {"agree": 6, "disagree": 0}, "mean_difference": -1.32, "mean_absolute_difference_as_percent_of_the_mean_size": 9.4, "mean_absolute_difference_in_changes_between_members_as_percent_of_their_mean_size": 9.9}, "PBEsol against r²SCAN+rVV10": {"on_each_member's_sign": {"agree": 4, "disagree": 0}, "on_each_pair's_order": {"agree": 6, "disagree": 0}, "mean_difference": 3.08, "mean_absolute_difference_as_percent_of_the_mean_size": 22.6, "mean_absolute_difference_in_changes_between_members_as_percent_of_their_mean_size": 31.9}, "LDA against r²SCAN+rVV10": {"on_each_member's_sign": {"agree": 4, "disagree": 0}, "on_each_pair's_order": {"agree": 6, "disagree": 0}, "mean_difference": 5.78, "mean_absolute_difference_as_percent_of_the_mean_size": 41.1, "mean_absolute_difference_in_changes_between_members_as_percent_of_their_mean_size": 58.8}, "HSE06 against r²SCAN+rVV10": {"on_each_member's_sign": {"agree": 4, "disagree": 0}, "on_each_pair's_order": {"agree": 6, "disagree": 0}, "mean_difference": -0.1, "mean_absolute_difference_as_percent_of_the_mean_size": 2.1, "mean_absolute_difference_in_changes_between_members_as_percent_of_their_mean_size": 3.4}}}, {"quantity": "the wurtzite phase's C33, in GPa", "methods_and_checks": [{"for": ["AlN", "Al0.75Sc0.25N", "Al0.67Sc0.33N"], "about": "DFT, for one domain at 0 K, from structures that the learned potential PET-MAD proposed. Each functional has its own relaxations. Against measurements, the stiffness of stress-free cells in r²SCAN+rVV10 had errors of −16 to +14% (19 values) in AlN and its alloys."}, {"for": ["GaN"], "about": "DFT, for one domain at 0 K, from structures that the learned potential PET-MAD proposed. Each functional has its own relaxations. Against measurements, the stiffness of stress-free cells in r²SCAN+rVV10 had errors of −2 to +5% (5 values) in GaN."}], "members": [{"member": "AlN", "r²SCAN+rVV10": 331.0, "r²SCAN": 331.0, "PBEsol": 304.0, "LDA": 318.0, "HSE06": 328.0}, {"member": "GaN", "r²SCAN+rVV10": 356.0, "r²SCAN": 353.0, "PBEsol": 338.0, "LDA": 361.0, "HSE06": 354.0}, {"member": "Al0.75Sc0.25N", "r²SCAN+rVV10": 219.0, "r²SCAN": 222.0, "PBEsol": 193.0, "LDA": 196.0, "HSE06": 218.0}, {"member": "Al0.67Sc0.33N", "r²SCAN+rVV10": 167.0, "r²SCAN": 174.0, "PBEsol": 134.0, "LDA": 123.0, "HSE06": 168.0}], "agreement": {"margin": 1.5, "all methods": {"on_each_member's_sign": {"agree": 4, "disagree": 0}, "on_each_pair's_order": {"agree": 6, "disagree": 0}}, "r²SCAN against r²SCAN+rVV10": {"on_each_member's_sign": {"agree": 4, "disagree": 0}, "on_each_pair's_order": {"agree": 6, "disagree": 0}, "mean_difference": 1.75, "mean_absolute_difference_as_percent_of_the_mean_size": 1.2, "mean_absolute_difference_in_changes_between_members_as_percent_of_their_mean_size": 4.9}, "PBEsol against r²SCAN+rVV10": {"on_each_member's_sign": {"agree": 4, "disagree": 0}, "on_each_pair's_order": {"agree": 6, "disagree": 0}, "mean_difference": -26.0, "mean_absolute_difference_as_percent_of_the_mean_size": 9.7, "mean_absolute_difference_in_changes_between_members_as_percent_of_their_mean_size": 6.8}, "LDA against r²SCAN+rVV10": {"on_each_member's_sign": {"agree": 4, "disagree": 0}, "on_each_pair's_order": {"agree": 6, "disagree": 0}, "mean_difference": -18.8, "mean_absolute_difference_as_percent_of_the_mean_size": 7.9, "mean_absolute_difference_in_changes_between_members_as_percent_of_their_mean_size": 23.1}, "HSE06 against r²SCAN+rVV10": {"on_each_member's_sign": {"agree": 4, "disagree": 0}, "on_each_pair's_order": {"agree": 6, "disagree": 0}, "mean_difference": -1.25, "mean_absolute_difference_as_percent_of_the_mean_size": 0.7, "mean_absolute_difference_in_changes_between_members_as_percent_of_their_mean_size": 1.9}}}]}